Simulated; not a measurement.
{"formula": "Ag2NiRhO4", "space_group": "P2/m", "property": "surface energy and work function", "of": {"face": "(1 1 -1)", "termination": "2 O, with Ag2NiRh at 0.57 Å beneath it as cut"}, "method": {"name": "r²SCAN on a slab", "program": "dft", "known_error": "In our r²SCAN tests on four faces of Fe and Ni, work functions were 0.25 to 1.0 eV too low, and Fe's mean surface energy matched measurement; other magnets' are untested."}, "notes": ["The slab was started in the crystal's magnetic order, and no other was tried at the face.", "The surface stress is rough: in our test on one face of a metal, it went from 0.8 to 1.9 N/m with the mesh and the thickness.", "The moments are sizes, for each element's outermost atoms, however deep those lie. Each is within a sphere whose radius is about 0.4 of its atom's shortest bond, so a change in that bond at the face changes the value by that alone.", "The cut breaks 10.3 Ag–Ag (2.99 to 3.01 Å), 5.2 Ni–O (1.98 Å) and 5.2 Rh–O (2.01 Å) bonds per nm², for the two new faces together.", "The slab's atoms weren't shaken in DFT, so any distortion that orders the orbitals at the face may have been missed. In our tests with a U on six faces whose ions have a choice of orbitals, shaking lowered two surface energies, by 12 and 23%.", "The slab is bare and stoichiometric. A learned potential (PET-OMat) chose its cut and starting positions, from which r²SCAN relaxed it. A reconstruction may have been missed, and no other thickness was tried.", "The remaining notes are on the crystal's structure and ground state.", "Without a U, r²SCAN can turn an insulating oxide or halide with moments into a metal.", "r²SCAN can give a metal moments that are too large, or that the real one lacks, and can choose the wrong order."], "caution": "Some of these results are doubtful; see the notes after them.", "structure": {"cell": {"a": 5.229, "b": 2.994, "c": 6.409, "beta": 105.25}, "sites": [["Ag", "1a", 0, 0, 0], ["Ag", "1e", 0.5, 0.5, 0], ["Ni", "1f", 0, 0.5, 0.5], ["Rh", "1g", 0.5, 0, 0.5], ["O", "2m", 0.1117, 0, 0.3428], ["O", "2n", 0.3875, 0.5, 0.6661]], "relaxed_in": "r²SCAN", "starting_structure": "a guess, made by putting other elements into another crystal's structure, and relaxing or resizing it with learned potentials", "slab": {"atoms": 40, "thickness_A": 12.5, "surface_cell": {"a": 6.03, "b": 7.13, "gamma": 64.4}}}, "values": {"surface_energy_J_per_m2": 0.98, "work_function_eV": 4.97, "tensile_surface_stress_averaged_over_directions_N_per_m": 1.6, "outer_atoms_move_out_from_slab_middle_A": {"O": -0.11}, "moment_within_spheres_of_topmost_atoms_μB": {"Ni": 0.84}, "their_moment_within_spheres_in_the_crystal_μB": {"Ni": 1.21}}, "ground_state": {"method": "r²SCAN", "program": "dft", "energy_above_hull_meV_per_atom": 0, "magnetic_order": "ferromagnetic"}, "notes_on_the_results": {"notes": ["In r²SCAN+U (U = 2.4 eV on Ni) the crystal is a metal. Here it's relaxed and cut without the U, which our slabs keep only for closed shells, or for magnets with a clear gap. The slab's d or f electrons may still have settled in other orbitals than the crystal's, which isn't checked directly."]}, "run_times": {"this_property": ["The learned potential PET-OMat, first guess at the structure, which DFT may not use (8 atoms): 8 s on 4 vCPUs (AMD EPYC).", "The learned potential PET-OMat, screening and relaxations of candidate slabs, 3 runs (at most 96 atoms): from 62 s (1 face) to 4.1 min (13 faces) on 16 vCPUs (Intel Xeon), summing to 6.5 min.", "r²SCAN relaxation in a fixed cell, 4 runs (spin-polarised, cell with vacuum): from 99 s (24 atoms, 78 k-points, 5 steps) to 6.7 min (32 atoms, 52 k-points, 17 steps) on 16 vCPUs (Intel Xeon), summing to 14 min.", "r²SCAN single point, 8 runs (spin-polarised): from 28 s (8 atoms, 1,872 k-points) to 4.9 min (40 atoms, 72 k-points, cell with vacuum) on 16 vCPUs, summing to 17 min.", "Together these used 10 vCPU-hours.", "These runs were for 4 cuts of its faces together."]}}